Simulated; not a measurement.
{"step": "CO2* → CO* + O*", "covered_by": "C*, 4 in the cell, or 3.9 a nm²", "face": "Ir(111)", "about": "Part of a network of reactions for the thermal atomic layer deposition of Ir on itself. The slab was cut from the crystal at rev-vdW-DF2's lattice (a = 3.859 Å), and is 11.1 Å thick, with its lowest 67% of atoms held. In rev-vdW-DF2's tests of this slab with Cl, CO and an adatom, a finer k-mesh than the energies' moved an energy of adsorption by up to 0.02 eV (1.0%), a wider cell (where the site was the same) by 0.05 eV (2.3%), and more held layers by 0.06 eV (2.9%), where the percentages are of those energies' mean size.", "method": "Plane-wave PAW DFT in our DFT code. rev-vdW-DF2 made the structures and vibrations, from starts that learned potentials proposed, and r²SCAN+rVV10, optB88-vdW and RPBE are single points on those structures. optB88-vdW is close kin to rev-vdW-DF2, so their agreement shows little. RPBE has no dispersion, so it binds large fragments too weakly, to the slab and to each other. A star marks what is adsorbed. Energies are electronic, with no zero-point energy unless they say so. PET-MAD ran with D3 dispersion. The slab is Ir96, with its lowest 64 atoms held, in a cell of 1.03 nm² by 27.5 Å, with a dipole correction. Its k-mesh is 2×2 shifted for structures and 3×3 shifted for energies, which are extrapolated from a Gaussian smearing of 0.2 eV. Each energy had a search for lower electronic states. rev-vdW-DF2's also tested for a magnet, and the other methods have spin only where it found one. In a bond or a structure the slab's atoms are marked (s) and the layer's (l), and z is from the slab's highest atom under the layer alone. Atoms count as bonded within 1.22 times the sum of their covalent radii plus 0.1 Å, and hollows of different stacking aren't told apart. Wavenumbers are with the slab held still, so by the reduced mass the stretch of a bond to one of its atoms is too low, by up to about half where that atom is much the lighter. The layer is held still too, so the stretch of a heavy atom's bond to one of its light atoms can be several times too low. The layer's copies are spectators, and whatever the equation names is added to them. Every structure has that same count, which stay whole on the slab but are arranged anew, and its energy is taken against the layer alone, as its own search arranged it, which needn't be the lowest way. What is added can squeeze the spectators into the rest of a small cell, which can cost more than on a wide face at this coverage. Only a metal atom that is added, bare or in a complex, may bond to spectators, and not if one of its ligands is their like. Any other bond to one counts as another species, and so as another step. Whether such a layer would form, or last at a process's temperature, isn't tested here. Each reactant and product is at its lowest found, in a cell of its own with the whole layer.", "the_layer_alone_in_rev-vdW-DF2": {"copies_by_their_bonds": {"C to 3 Ir": 4}}, "search": "The learned potential PET-MAD began 18 scans and 40 guesses with the bonds half made, tried tops in 64 further arrangements of the spectators, and refined the lowest. DFT tried 3 of its lowest paths, and a lower one may exist. Moves between sites, of the spectators too, are taken to be faster than the step.", "known_errors": ["Against 15 barriers of small molecules on Ru, Rh, Ir and NiAl, derived from measurements (three are those of functionals that match molecular beams, one of them RPBE), the mean absolute error was 0.41 eV (46% of the mean size) in rev-vdW-DF2, 0.50 (55%) in r²SCAN+rVV10, 0.35 (39%) in optB88-vdW and 0.16 (18%) in RPBE. On average rev-vdW-DF2 put the 7 from the gas 0.56 eV (77%) too low, the 5 splittings on the surface 0.29 eV (31%) too low and the 3 recombinations 0.28 eV (22%) too high. In rev-vdW-DF2, 29 differences between them of over 0.2 eV (0.87 on average) were 58% off, and 86% had the right sign. So rev-vdW-DF2 missed our pass mark (0.2 eV and 25%, with differences under 50% off and 85% right in sign). RPBE met it. Trends between faces are barely tested. No measured case had a halogen, a precursor or a large ligand, or was on Mo or a silicide.", "That check is of clean faces. Among spectators only two values were checked, water's binding among O on Ru and CO's barrier to burning among O on Rh (with 0.44 of a layer, against the measured 0.5), and the mean absolute error was 0.18 eV (20% of the mean size) in rev-vdW-DF2, 0.33 (37%) in r²SCAN+rVV10, 0.18 (21%) in optB88-vdW and 0.27 (30%) in RPBE. These are too few for a pass.", "A lower arrangement may exist. A fragment that is no step's reactant has seldom had such a start.", "Of 161 random states and tops on covered faces, a search twice as long from another seed found one lower by over 0.1 eV for 29 (18%), by 1.12 eV at most, and only a higher one for 25. It found one for 1 of the 2 that had none.", "In 14 random cases with no spin in the narrower cells, VASP's r²SCAN+rVV10 gave the saddles' heights over their two ends within 0.008 eV of this program's on average (1.0% of their mean size), and 0.04 eV at worst."], "outcome": "The top is a saddle that was converged on DFT's forces, with a negative curvature along its mode. DFT relaxations from its two sides gave the structures before and after it. Those could stop at 0.05 eV/Å, so either may be a shelf and no true minimum.", "top_above_the_reactants_eV": {"covered": {"rev-vdW-DF2": 0.97, "r²SCAN+rVV10": 0.94, "optB88-vdW": 1.04, "RPBE": 1.48, "range": "0.54 eV, 49% of their mean size (0.10 eV without RPBE)"}, "clean": {"rev-vdW-DF2": 0.49, "r²SCAN+rVV10": 0.42, "optB88-vdW": 0.55, "RPBE": 0.99}}, "top_above_the_free_molecule_eV": {"covered": {"rev-vdW-DF2": 0.78, "r²SCAN+rVV10": 0.64, "optB88-vdW": 0.78, "RPBE": 1.61, "range": "0.97 eV, 102% of their mean size (0.14 eV without RPBE)", "signs": "agree"}, "clean": {"rev-vdW-DF2": 0.32, "r²SCAN+rVV10": 0.16, "optB88-vdW": 0.32, "RPBE": 1.09}}, "top_above_the_products_eV": {"covered": {"rev-vdW-DF2": 1.16, "r²SCAN+rVV10": 1.27, "optB88-vdW": 1.16, "RPBE": 1.21, "range": "0.11 eV, 9% of their mean size (0.11 eV without RPBE)"}, "clean": {"rev-vdW-DF2": 1.28, "r²SCAN+rVV10": 1.42, "optB88-vdW": 1.3, "RPBE": 1.35}}, "reaction_energy_eV": {"covered": {"rev-vdW-DF2": -0.18, "r²SCAN+rVV10": -0.33, "optB88-vdW": -0.13, "RPBE": 0.28, "range": "0.61 eV, 265% of their mean size (0.20 eV without RPBE)", "signs": "differ, but only by RPBE's"}, "clean": {"rev-vdW-DF2": -0.8, "r²SCAN+rVV10": -0.99, "optB88-vdW": -0.75, "RPBE": -0.36}}, "rise_of_the_top_from_the_clean_face_eV": {"rev-vdW-DF2": 0.46, "r²SCAN+rVV10": 0.48, "optB88-vdW": 0.45, "RPBE": 0.52, "range": "0.07 eV, 15% of their mean size (0.03 eV without RPBE)", "signs": "agree"}, "rates": {"about": "By transition-state theory, at kT/h over the highest in free energy of the top and the two sides, with no tunnelling, diffusion or count of equivalent paths. Where two fragments meet, a constant is per site, and is to be multiplied by both coverages. The adsorbate's atoms vibrate harmonically on a rigid slab, with imaginary modes and those under 50 cm⁻¹ raised to that, which understates the entropy of what is loosely bound. They leave out the layer's own vibrations and the entropy of its arrangements.", "°C": [200, 300, 400], "forward": {"rev-vdW-DF2_zero_point_change_to_the_top_eV": -0.05, "rev-vdW-DF2_prefactor_over_the_top_at_300_°C_per_s": "3.9e+10", "log10_rate_constant_per_s": {"rev-vdW-DF2": [0.8, 2.5, 3.7], "r²SCAN+rVV10": [1.2, 2.8, 4.0], "optB88-vdW": [0.1, 2.0, 3.2], "RPBE": [-4.6, -2.0, -0.1], "range": [5.8, 4.8, 4.1], "range_without_RPBE": [1.1, 0.8, 0.8]}}, "backward": {"rev-vdW-DF2_zero_point_change_to_the_top_eV": -0.03, "rev-vdW-DF2_prefactor_over_the_top_at_300_°C_per_s": "4.3e+12", "log10_rate_constant_per_s": {"rev-vdW-DF2": [0.6, 2.7, 4.2], "r²SCAN+rVV10": [-0.6, 1.7, 3.4], "optB88-vdW": [0.5, 2.7, 4.2], "RPBE": [0.1, 2.3, 3.9], "range": [1.2, 1.0, 0.8], "range_without_RPBE": [1.2, 1.0, 0.8]}}, "from_the_gas": {"about": "Of an ideal gas that is trapped at every collision, and then either leaves or takes this step, on 15 sites a nm². It assumes a free way to where the path begins, which may be a ready hole in the layer, so the real chance may be orders of magnitude lower.", "collisions_per_site_and_s_at_10_Pa": [12000.0, 11000.0, 10000.0], "log10_chance_per_collision_if_the_way_in_is_free": {"rev-vdW-DF2": [-11.4, -9.9, -8.8], "r²SCAN+rVV10": [-10.0, -8.7, -7.8], "optB88-vdW": [-11.4, -9.9, -8.8], "RPBE": [-20.2, -17.2, -15.0], "range": [10.2, 8.5, 7.2], "range_without_RPBE": [1.4, 1.2, 1.0]}}}, "in_rev-vdW-DF2": {"apart": {"CO2*": "it lies clear of the slab", "CO*": "C to 1 Ir", "O*": "O to 3 Ir"}, "along_the_path": {"before": {"eV_against_the_top_on_the_structures_mesh": -0.28, "parting_C2–O3_Å": 1.38, "bonded": "C to 1 Ir; O to 2 Ir"}, "top": {"eV_against_the_top_on_the_structures_mesh": 0.0, "parting_C2–O3_Å": 1.85, "bonded": "C to 1 Ir; O to 2 Ir"}, "after": {"eV_against_the_top_on_the_structures_mesh": -0.76, "parting_C2–O3_Å": 3.1, "bonded": "C to 1 Ir; O to 3 Ir"}}, "at_the_top": {"bonds_to_the_slab_Å": {"C2–Ir(s)": [1.95], "O3–Ir(s)": [2.05, 2.08]}, "own_bonds_Å": {"O1–C2": 1.16}, "bader_charge_e": -0.69, "bader_charges_e": {"O1": -1.08, "C2": 1.1, "O3": -0.72}, "work_function_eV": {"the_layer_alone": 5.92, "with_it": 6.23}, "wavenumbers_cm-1": "343i 73 163 277 326 425 492 586 1942", "to_the_nearest_spectators_Å": ["C2–C(l) 3.53", "O3–C(l) 3.56", "C2–C(l) 4.16"], "structure_Å": "O1 0.00 0.00 3.04; C2 0.20 -0.12 1.90; O3 1.81 -0.98 1.56; Ir(s) -0.23 0.11 0.01; Ir(s) 1.26 -2.20 -0.03; Ir(s) 2.53 0.12 -0.01; C(l) -0.04 3.31 1.07; C(l) 5.29 -1.45 1.04; C(l) -1.53 -3.80 1.04"}}, "notes": ["In RPBE the reactant lies above the free molecule at this structure, so barriers and rates from that state mean little there."], "run_times": ["a search for a fragment's layers with the learned potential PET-MAD (116 atoms): 1,825 s on 16 vCPUs (AMD EPYC).", "anneals by molecular dynamics, and relaxations with a learned potential, and not DFT (100 atoms): 67 s on one shared H100.", "relaxations with a learned potential, and not DFT (100 atoms): 1 s on one shared H100.", "rev-vdW-DF2 relaxation of a slab in our DFT code, 5 runs (100 atoms): 61 to 169 s each on 16 vCPUs (AMD EPYC).", "rev-vdW-DF2 single point on a slab in our DFT code, with a search for lower electronic states, 3 runs (100 to 103 atoms): 84 to 588 s each on 16 vCPUs (AMD EPYC, Intel Xeon).", "a search for a fragment's poses with the learned potential PET-MAD (99 atoms): 203 s on 16 vCPUs (AMD EPYC).", "a search for a step's saddles with the learned potential PET-MAD, 2 runs (99 to 103 atoms): 590 to 1,035 s each on 16 vCPUs (AMD EPYC).", "a search for a fragment's poses among spectators with the learned potential PET-MAD (103 atoms): 740 s on 16 vCPUs (Intel Xeon).", "rev-vdW-DF2 search for a saddle and its ends in our DFT code, with the learned potential PET-MAD choosing the steps (103 atoms): 1,278 s on 16 vCPUs (AMD EPYC).", "r²SCAN+rVV10 single point on a slab in our DFT code, with a search for lower electronic states, 2 runs (100 to 103 atoms): 222 to 257 s each on 16 vCPUs (AMD EPYC).", "optB88-vdW single point on a slab in our DFT code, with a search for lower electronic states, 2 runs (100 to 103 atoms): 59 to 156 s each on 16 vCPUs (AMD EPYC, Intel Xeon).", "RPBE single point on a slab in our DFT code, with a search for lower electronic states, 2 runs (100 to 103 atoms): 48 to 65 s each on 16 vCPUs (AMD EPYC).", "rev-vdW-DF2 force constants of an adsorbate by finite differences in our DFT code (103 atoms): 957 s on 16 vCPUs (Intel Xeon)."]}